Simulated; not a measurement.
{"formula": "Cs2CdMnCl6", "space_group": "Fm-3m", "property": "orbital make-up of the electronic states", "method": {"name": "r²SCAN+U+rVV10 (U = 1.7 eV on Mn), with Löwdin's projections of the states", "program": "our DFT code", "known_error": "In our tests on eleven compounds of Cr to Ni, VASP's U, which acts on other orbitals than our DFT code's, gave the d states 1 to 9 points more of the valence edge, in one made the lowest empty state another band's, and moved the d states' centre up by up to 0.4 eV and the anion's p down by up to 0.6 in the five where those were compared, while another choice of orbitals often changes a share by 10 to 60% of itself."}, "notes": ["Our DFT code projects the states on free atoms' orbitals, made orthogonal by Löwdin's method, and our own script averages over energy, so counts and shares are approximate.", "A shell's centre is the mean energy of the middle 80% of its filled states, over all its element's atoms, and its marks are the means around their 10% and 90% points. Its count includes its share of the bonds, so a formally empty shell has one too.", "In our tests against measurement (in arXiv:1505.05245 and arXiv:2007.11150), r²SCAN put the d states of Zn and Cd 1.6 to 3.2 eV too high.", "Energies are from the valence-band top, and states are counted down to −12 eV, or −17 for Cs 5p, Cd 4d and Cl 3p. A shell may have gaps between its marks, so its centre is a mean and needn't be a level. Weight in a distant band can pull a mark far out, and the centre too.", "The U lowers the filled states of the shell that it acts on and raises the empty ones, so these figures depend on its size.", "The shares of the highest filled and the lowest empty state are means over any states that are degenerate with them. Those within 0.3 eV can differ, since a flatter band nearby can outweigh that state.", "The empty d shell of Cs isn't projected on, so the other atoms' shares take in part of that weight.", "These states are calculated without spin–orbit coupling, which would split Cs 5p.", "The remaining notes are on the crystal's structure and ground state.", "In our tests on five chlorides and bromides, the gap in r²SCAN with a U was up to 1.5 eV too narrow.", "r²SCAN+U+rVV10 can choose the wrong magnetic order, or give one to a crystal that really has none."], "caution": "Some of these results are doubtful; see the notes after them.", "values": {"filled_shells": {"Cs 5p": {"electrons_per_atom": 6.0, "centre_eV": -6.64, "lower_mark_eV": -6.7, "upper_mark_eV": -6.3}, "Cd 4d": {"electrons_per_atom": 10.0, "centre_eV": -7.55, "lower_mark_eV": -7.7, "upper_mark_eV": -6.9}, "Mn 3d": {"electrons_per_atom": 5.2, "centre_eV": -3.02, "lower_mark_eV": -4.2, "upper_mark_eV": -1.0}, "Cl 3p": {"electrons_per_atom": 5.7, "centre_eV": -2.13, "lower_mark_eV": -4.1, "upper_mark_eV": -1.2}}, "shares_within_0.3_eV_of_the_valence_band_top_percent": {"Cl 3p": 67, "Mn 3d": 29, "Cd 4d": 3, "the rest": 2}, "shares_within_0.3_eV_of_the_conduction_band_bottom_percent": {"Cl 3p": 6, "the rest": 93}, "shares_of_the_highest_filled_state_percent": {"Cl 3p": 68, "Mn 3d": 28, "Cd 4d": 3, "the rest": 1}, "shares_of_the_lowest_empty_state_percent": {"Cl 3p": 3, "the rest": 97}}, "structure": {"cell": {"a": 10.301}, "sites": [["Cs", "8c", 0.25, 0.25, 0.25], ["Cd", "4a", 0, 0, 0], ["Mn", "4b", 0.5, 0.5, 0.5], ["Cl", "24e", 0.2542, 0, 0]], "relaxed_in": "r²SCAN+U+rVV10 (U = 1.7 eV on Mn)", "starting_structure": "a calculated one from the Alexandria database"}, "ground_state": {"method": "r²SCAN+U+rVV10", "program": "our DFT code", "energy_above_hull_meV_per_atom": 2, "magnetic_order": "antiferromagnetic"}, "notes_on_the_results": {"notes": ["The highest energy at which Cs 5p holds most of the states is −6.51 eV, and the next band begins 1.00 eV above that.", "The rest of the states lies in shells that aren't named, such as most elements' outer s, or in no orbital, as between the atoms. At the conduction-band bottom it is so large that the named shells are a poor description. Most metals' empty p shells aren't projected on, so their neighbours' counts and shares take in part of that weight."]}, "run_times": {"this_property": ["Our DFT code, r²SCAN+U+rVV10 single point with density of states (20 atoms, 48 k-points, 384-point k-mesh for the density of states, spin-polarised): 53 s on 16 vCPUs (AMD EPYC)."]}}